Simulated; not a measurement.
{"subject": "A step of wet etching: the Si–Si bond of SiF₃–SiH₂PH₂, attacked in water by H₂O₂, as an oxidant, with 3 further water molecules", "context": "The cluster is a free molecule that stands for one site of phosphorus-doped silicon, with no lattice to hold it. The etchant is met in peroxide baths. Clusters and etchants are crossed systematically, so this needn't be a workable etch, and one step's rate isn't a film's etch rate.", "cluster_smiles": "F[Si:1](F)(F)[SiH2:2]P", "etchant_smiles": "[OH:3][OH:4]", "numbered_atoms": "1 is the centre, 2 leaves it, and 3 or an atom like it attacks, and parts from 4. Protons on N, O, S and halogens are free to move, so the names are of the starting forms.", "total_charge": 0, "method": {"search": "A learned potential (OrbMol-v2), with a correction for the solvent that we fitted to DFT, searched at random for the complexes, intermediates and saddles, with protons passing directly or by way of the other molecules. It kept only paths on which the named etchant breaks the named bond, though a water may bind the centre too, and which leave the cluster's other bonds whole. So an attack by another of the molecules, on another bond or on a capping group may be faster. Most of that search ran on a quicker network that we taught to copy the potential, which then refined the lowest. All structures are closed shells, so no path by way of radicals, or of the solid's own electrons and holes, was searched.", "structures_and_vibrations": "B3LYP-D4 in PySCF, in a C-PCM continuum of water with SMD's radii (but at least 2 Å for metals), then converged the lowest candidates, followed each saddle downhill to both its ends by relaxations in short steps, and gave the vibrations, by differences of its forces. Its basis is def2-SVP on H to F, and def2-TZVP on heavier atoms without the main groups' f functions, with diffuse functions on N, chalcogens and halogens. Every structure, vibration and energy here is from DFT or beyond. ", "energies": "Final energies are single points by PySCF, in the def2-TZVPD basis with density fitting, in SMD's continuum of water at 25 °C, with SMD18's radii for Br and I and at least 2 Å for each metal. Elements past Kr have def2's scalar-relativistic core potentials, and there is no other relativity, no spin–orbit coupling and no counterpoise correction. The second continuum is C-PCM, with 1.2 times the van der Waals radii (1.32 Å for H, and at least 2.4 Å for metals) and no surface tensions. The values in a vacuum are on the same structures. There most ions with two or more negative charges don't bind their last electrons, which only the basis holds in. CCSD(T) is a composite estimate of its basis limit in a vacuum, with ωB97M-V's solvation energy added: Hartree–Fock in quadruple zeta, MP2's correlation extrapolated from triple and quadruple zeta (both by PySCF), and Psi4's DLPNO-CCSD(T) less its local MP2 in triple zeta, with its normal cut-offs, but for a tight one on pairs and looser ones on triples. The bases are jun-cc-pV(n+d)Z for H, B to F and Al to Cl, cc-pwCVnZ for the d block, and aug-cc-pwCVnZ less its highest diffuse shell for the heavier p block, with core potentials from Cu on. The d block's outer cores and the heavier p block's d shells are correlated, and other cores are frozen. On 14 small reactions of ours, the local approximation was 0.014 eV (0.6% of their mean size) from canonical CCSD(T) on average, and at most 0.04 eV (3%), and bound every complex a little too weakly. ωB97M-V was repeated in def2-QZVPPD, as a check of the basis. Psi4 repeated ωB97M-V as a second code, with PCMSolver's IEF-PCM on the same spheres, in the median of five tilings. It began from PySCF's orbitals in a small basis, and took from PySCF SMD's surface tensions and any core potentials' integrals.", "charges_and_bond_orders": "Charges, Wiberg's bond orders (both in intrinsic atomic orbitals) and frontier levels are ωB97M-V's in SMD. Atoms are numbered by their lines in that point's own structure, and angles are in degrees.", "free_energies": "A free energy adds to each method's energy the zero-point and thermal terms of a rigid rotor and harmonic oscillator, with Grimme's free-rotor entropy for soft modes, at 1 mol/L. Each state is the lowest arrangement that was found for it, with no symmetry number or entropy of conformers, so values are for one bond. Changes of conformer and of hydrogen bonds, the moves of protons away from an intermediate's centre or within the reactants' and products' complexes, and a metal's uptake of water are all taken to be fast.", "barriers_and_rates": "The barrier is the largest rise in free energy along the path, from the separate reactants, their complex, or any intermediate that is reached before that rise's top. B3LYP-D4, with estimated thermal terms, judges which minima off the path are so reached. But where such a minimum seemed deep enough to raise the barrier, and its way in lay within about 30 kJ/mol of that top, ωB97M-V at 25 °C settles it for all methods. Every method's barrier is along the path that is lowest by ωB97M-V, which needn't be its own lowest. Rates are Eyring's, with no tunnelling or recrossing. The continuum is that of pure water at 25 °C at every temperature, which is a rough stand-in for a hot or concentrated bath, and its own entropy is counted in the energy. Bringing molecules together costs a gas's entropy here, so a barrier from the separate reactants probably grows too fast with temperature, by roughly 15 kJ/mol in 100 K, and these rates give no reliable activation energy."}, "known_errors": "These calculations missed their check against measurements, in every method. On 31 measured rates of molecules in water, ωB97M-V's barriers are 13 kJ/mol (17%) off on average, which is over a hundredfold in rate. It orders 49 of 53 clearly different pairs of molecules' rates rightly, but its differences are about as far off as the measured ones are large. Against 19 etch rates of Si, Ge and their compounds, each taken as one site's barrier, it's 27 kJ/mol (30%) off, and orders only 16 of 21 clear pairs rightly, so it doesn't predict selectivities. Its 22 activation energies are 30 kJ/mol (51%) too low on average. No molecule tested an oxidation, fluoride's attack on Si, or any bond of Si or Ge but Si–O, and nothing tested HfO₂, ZrO₂, a low-k film or any III–V compound but AlN. For Si–Si and Si–H bonds, ωB97M-V's barriers are 4 kJ/mol (5%) off on average against five etch rates of silicon, in baths with no oxidant. In our oxidations by peroxides, ωB97M-V is on average 14 kJ/mol (about 12% of the barrier) above CCSD(T) at 100 highest saddles whose O–O is over 1.7 Å, by up to 49, but on average level with it at 292 shorter ones. So a barrier with a long O–O is probably too high, and its choice between two mechanisms with unlike O–O lengths is unreliable. The products' complex is the lowest oxidised form that was found, which may lie further steps beyond the last saddle. In our own tests, three new searches in place of the one, with an earlier and less thorough way of following them up, moved 102 barriers by 4 kJ/mol (6%) on average, 13 of them by over 10, and by at most 26. Converging and vibrating the structures again in a triple-zeta basis on every atom moved 21 smaller cases' barriers by 1.2 kJ/mol (1.4%) on average, and by at most 4. The forces leave out the grid's response. Adding it, on a finer grid, moved 34 structures' free energies by 0.3 kJ/mol on average (0.4% of a typical barrier), and by at most 3.", "separate_reactants": {"about": "The zero of every level is the cluster alone at 1 mol/L, and the etchant together with its waters at 1 mol/L, each in the continuum.", "cluster": {"centre": "Si2", "centre's_charge": 1.68, "centre's_neighbours": [{"atoms": "Si2–Si5", "group": "SiH₂(P), which leaves", "length_ang": 2.33, "bond_order": 0.91, "charge": 0.33}, {"atoms": "Si2–F1", "group": "F", "length_ang": 1.605, "bond_order": 0.64, "charge": -0.58, "hydrogen_bonds_accepted": 0, "angle_from_the_leaving_atom": 113}, {"atoms": "Si2–F3", "group": "F", "length_ang": 1.604, "bond_order": 0.64, "charge": -0.58, "hydrogen_bonds_accepted": 0, "angle_from_the_leaving_atom": 113}, {"atoms": "Si2–F4", "group": "F", "length_ang": 1.605, "bond_order": 0.65, "charge": -0.57, "hydrogen_bonds_accepted": 0, "angle_from_the_leaving_atom": 116}], "highest_filled_eV": -9.61, "lowest_empty_eV": 0.805}, "etchant_with_its_waters": {"molecules": "H₂O₂ + 3 H₂O", "highest_filled_eV": -10.452}}, "mechanism": "oxidation in several steps", "lowest_path_found": [{"point": "the reactants' complex", "molecules": "Si₂H₄PF₃ + H₂O₂ + 3 H₂O", "free_energy_at_25_C_kJ_per_mol": {"ωB97M-V": 23.5, "PBE0-D3(BJ)": 27.7, "r²SCAN-D4": 21.1, "LC-ωPBE-D3(BJ)": 27.2, "CCSD(T)": 28.9, "ωB97M-V in C-PCM": 27.8}, "energy_without_thermal_terms_by_ωB97M-V_kJ_per_mol": -31.1, "centre": "Si2", "centre's_charge": 1.66, "centre's_neighbours": [{"atoms": "Si2–Si5", "group": "SiH₂(P), which leaves", "length_ang": 2.326, "bond_order": 0.91, "charge": 0.33}, {"atoms": "Si2–F1", "group": "F", "length_ang": 1.605, "bond_order": 0.64, "charge": -0.57, "hydrogen_bonds_accepted": 0, "angle_from_the_leaving_atom": 120}, {"atoms": "Si2–F3", "group": "F", "length_ang": 1.606, "bond_order": 0.64, "charge": -0.57, "hydrogen_bonds_accepted": 0, "angle_from_the_leaving_atom": 116}, {"atoms": "Si2–F4", "group": "F", "length_ang": 1.619, "bond_order": 0.62, "charge": -0.59, "hydrogen_bonds_accepted": 0, "angle_from_the_leaving_atom": 108}]}, {"point": "saddle 1", "what": "Between the two ends of its descents, Si2–O7 forms.", "unstable_mode_per_cm": "103i", "that_mode_mostly_changes": ["Si2–O7"], "free_energy_at_25_C_kJ_per_mol": {"ωB97M-V": 37.3, "PBE0-D3(BJ)": 37.6, "r²SCAN-D4": 31.6, "LC-ωPBE-D3(BJ)": 39.2, "CCSD(T)": 46.2, "ωB97M-V in C-PCM": 38.0}, "energy_without_thermal_terms_by_ωB97M-V_kJ_per_mol": -23.8, "centre": "Si2", "centre's_charge": 1.65, "centre's_neighbours": [{"atoms": "Si2–Si5", "group": "SiH₂(P), which leaves", "length_ang": 2.337, "bond_order": 0.91, "charge": 0.32}, {"atoms": "Si2–F1", "group": "F", "length_ang": 1.613, "bond_order": 0.63, "charge": -0.58, "hydrogen_bonds_accepted": 0, "angle_from_the_leaving_atom": 125}, {"atoms": "Si2–F3", "group": "F", "length_ang": 1.614, "bond_order": 0.62, "charge": -0.58, "hydrogen_bonds_accepted": 0, "angle_from_the_leaving_atom": 120}, {"atoms": "Si2–F4", "group": "F", "length_ang": 1.649, "bond_order": 0.57, "charge": -0.61, "hydrogen_bonds_accepted": 0, "angle_from_the_leaving_atom": 98}, {"atoms": "Si2–O7", "group": "OH(O)", "length_ang": 2.215, "bond_order": 0.24, "charge": -0.4, "hydrogen_bonds_accepted": 0, "angle_from_the_leaving_atom": 84}]}, {"point": "intermediate 1", "what": "an adduct", "molecules": "Si₂H₆PO₂F₃ + 3 H₂O", "free_energy_at_25_C_kJ_per_mol": {"ωB97M-V": 33.9, "PBE0-D3(BJ)": 32.4, "r²SCAN-D4": 25.2, "LC-ωPBE-D3(BJ)": 33.8, "CCSD(T)": 44.0, "ωB97M-V in C-PCM": 36.3}, "energy_without_thermal_terms_by_ωB97M-V_kJ_per_mol": -25.5, "centre": "Si2", "centre's_charge": 1.64, "centre's_neighbours": [{"atoms": "Si2–Si5", "group": "SiH₂(P), which leaves", "length_ang": 2.345, "bond_order": 0.89, "charge": 0.3}, {"atoms": "Si2–F1", "group": "F", "length_ang": 1.622, "bond_order": 0.61, "charge": -0.59, "hydrogen_bonds_accepted": 0, "angle_from_the_leaving_atom": 122}, {"atoms": "Si2–F3", "group": "F", "length_ang": 1.621, "bond_order": 0.62, "charge": -0.59, "hydrogen_bonds_accepted": 0, "angle_from_the_leaving_atom": 126}, {"atoms": "Si2–F4", "group": "F", "length_ang": 1.668, "bond_order": 0.54, "charge": -0.62, "hydrogen_bonds_accepted": 0, "angle_from_the_leaving_atom": 94}, {"atoms": "Si2–O7", "group": "OH(O)", "length_ang": 2.023, "bond_order": 0.33, "charge": -0.4, "hydrogen_bonds_accepted": 0, "angle_from_the_leaving_atom": 87}]}, {"point": "saddle 2", "what": "Between the two ends of its descents, H17 moves from O7 to O11.", "unstable_mode_per_cm": "467i", "that_mode_mostly_changes": ["O11–H17", "O7–H17"], "free_energy_at_25_C_kJ_per_mol": {"ωB97M-V": 31.3, "PBE0-D3(BJ)": 27.9, "r²SCAN-D4": 15.7, "LC-ωPBE-D3(BJ)": 30.0, "CCSD(T)": 41.3, "ωB97M-V in C-PCM": 35.4}, "energy_without_thermal_terms_by_ωB97M-V_kJ_per_mol": -18.4, "note": "By ωB97M-V, with the thermal terms, it lies under a neighbouring minimum, and so is no barrier from that side.", "centre": "Si2", "centre's_charge": 1.65, "centre's_neighbours": [{"atoms": "Si2–Si5", "group": "SiH₂(P), which leaves", "length_ang": 2.352, "bond_order": 0.86, "charge": 0.28}, {"atoms": "Si2–F1", "group": "F", "length_ang": 1.635, "bond_order": 0.6, "charge": -0.6, "hydrogen_bonds_accepted": 0, "angle_from_the_leaving_atom": 123}, {"atoms": "Si2–F3", "group": "F", "length_ang": 1.631, "bond_order": 0.6, "charge": -0.6, "hydrogen_bonds_accepted": 0, "angle_from_the_leaving_atom": 126}, {"atoms": "Si2–F4", "group": "F", "length_ang": 1.686, "bond_order": 0.52, "charge": -0.64, "hydrogen_bonds_accepted": 0, "angle_from_the_leaving_atom": 91}, {"atoms": "Si2–O7", "group": "OH(O)", "length_ang": 1.882, "bond_order": 0.42, "charge": -0.45, "hydrogen_bonds_accepted": 0, "angle_from_the_leaving_atom": 87}], "other_changing_bonds": [{"atoms": "O7–H17", "length_ang": 1.197, "bond_order": 0.43}, {"atoms": "O11–H17", "length_ang": 1.216, "bond_order": 0.41}]}, {"point": "intermediate 2", "what": "an adduct", "molecules": "Si₂H₅PO₂F₃⁻ + H₃O⁺ + 2 H₂O", "free_energy_at_25_C_kJ_per_mol": {"ωB97M-V": 36.7, "PBE0-D3(BJ)": 29.9, "r²SCAN-D4": 19.5, "LC-ωPBE-D3(BJ)": 34.3, "CCSD(T)": 48.8, "ωB97M-V in C-PCM": 46.1}, "energy_without_thermal_terms_by_ωB97M-V_kJ_per_mol": -23.9, "centre": "Si2", "centre's_charge": 1.66, "centre's_neighbours": [{"atoms": "Si2–Si5", "group": "SiH₂(P), which leaves", "length_ang": 2.364, "bond_order": 0.85, "charge": 0.28}, {"atoms": "Si2–F1", "group": "F", "length_ang": 1.64, "bond_order": 0.6, "charge": -0.6, "hydrogen_bonds_accepted": 0, "angle_from_the_leaving_atom": 127}, {"atoms": "Si2–F3", "group": "F", "length_ang": 1.702, "bond_order": 0.5, "charge": -0.64, "hydrogen_bonds_accepted": 0, "angle_from_the_leaving_atom": 88}, {"atoms": "Si2–F4", "group": "F", "length_ang": 1.657, "bond_order": 0.56, "charge": -0.58, "hydrogen_bonds_accepted": 1, "angle_from_the_leaving_atom": 124}, {"atoms": "Si2–O8", "group": "O(O)", "length_ang": 1.775, "bond_order": 0.55, "charge": -0.55, "hydrogen_bonds_accepted": 1, "angle_from_the_leaving_atom": 87}]}, {"point": "saddle 3", "what": "Between the two ends of its descents, Si5–O8 forms, Si2–Si5 breaks, O7–O8 breaks and H21 moves from O11 to O7.", "unstable_mode_per_cm": "408i", "that_mode_mostly_changes": ["O7–O8", "Si5–O8"], "free_energy_at_25_C_kJ_per_mol": {"ωB97M-V": 60.4, "PBE0-D3(BJ)": 41.9, "r²SCAN-D4": 8.9, "LC-ωPBE-D3(BJ)": 74.6, "CCSD(T)": 60.4, "ωB97M-V in C-PCM": 66.7}, "energy_without_thermal_terms_by_ωB97M-V_kJ_per_mol": 5.1, "centre": "Si2", "centre's_charge": 1.77, "centre's_neighbours": [{"atoms": "Si2–Si5", "group": "SiH₂(P), which leaves", "length_ang": 2.455, "bond_order": 0.64, "charge": 0.29}, {"atoms": "Si2–F1", "group": "F", "length_ang": 1.651, "bond_order": 0.57, "charge": -0.61, "hydrogen_bonds_accepted": 0, "angle_from_the_leaving_atom": 169}, {"atoms": "Si2–F3", "group": "F", "length_ang": 1.64, "bond_order": 0.58, "charge": -0.6, "hydrogen_bonds_accepted": 0, "angle_from_the_leaving_atom": 94}, {"atoms": "Si2–F4", "group": "F", "length_ang": 1.655, "bond_order": 0.55, "charge": -0.59, "hydrogen_bonds_accepted": 1, "angle_from_the_leaving_atom": 92}, {"atoms": "Si2–O8", "group": "O(O)", "length_ang": 1.677, "bond_order": 0.71, "charge": -0.58, "hydrogen_bonds_accepted": 0, "angle_from_the_leaving_atom": 73}], "other_changing_bonds": [{"atoms": "Si5–O8", "length_ang": 2.533, "bond_order": 0.17}, {"atoms": "O7–O8", "length_ang": 1.624, "bond_order": 0.78}, {"atoms": "O7–H21", "length_ang": 1.536, "bond_order": 0.18}, {"atoms": "O11–H21", "length_ang": 1.029, "bond_order": 0.65}], "other_imaginary_modes_counted_as_real_per_cm": ["17i"]}, {"point": "the products' complex", "molecules": "Si₂H₅PO₂F₃⁻ + H₃O⁺ + 2 H₂O", "free_energy_at_25_C_kJ_per_mol": {"ωB97M-V": -519.9, "PBE0-D3(BJ)": -503.3, "r²SCAN-D4": -524.0, "LC-ωPBE-D3(BJ)": -517.1, "CCSD(T)": -516.6, "ωB97M-V in C-PCM": -514.5}, "energy_without_thermal_terms_by_ωB97M-V_kJ_per_mol": -590.2, "centre": "Si2", "centre's_charge": 2.0, "centre's_neighbours": [{"atoms": "Si2–Si5", "group": "SiH₂(O)(P), which leaves", "length_ang": 3.094, "bond_order": 0, "charge": 1.02}, {"atoms": "Si2–F1", "group": "F", "length_ang": 1.637, "bond_order": 0.6, "charge": -0.6, "hydrogen_bonds_accepted": 0}, {"atoms": "Si2–F3", "group": "F", "length_ang": 1.718, "bond_order": 0.48, "charge": -0.62, "hydrogen_bonds_accepted": 1}, {"atoms": "Si2–F4", "group": "F", "length_ang": 1.708, "bond_order": 0.5, "charge": -0.65, "hydrogen_bonds_accepted": 0}, {"atoms": "Si2–O8", "group": "O(Si)", "length_ang": 1.654, "bond_order": 0.68, "charge": -1.02, "hydrogen_bonds_accepted": 0}, {"atoms": "Si2–O10", "group": "OH", "length_ang": 1.676, "bond_order": 0.68, "charge": -0.87, "hydrogen_bonds_accepted": 1}]}], "barrier": {"at_25_C_kJ_per_mol": {"ωB97M-V": 60.4, "PBE0-D3(BJ)": 41.9, "r²SCAN-D4": 31.6, "LC-ωPBE-D3(BJ)": 74.6, "CCSD(T)": 60.4, "ωB97M-V in C-PCM": 66.7}, "range_over_the_methods_kJ_per_mol": 43.0, "that_range_as_percent_of_ωB97M-V's_barrier": 71, "by_ωB97M-V_it_runs": "from the separate reactants to saddle 3", "its_parts_by_ωB97M-V_kJ_per_mol": {"energy_in_a_vacuum": -15.3, "the_continuum": 20.4, "zero_point_energy": 0.2, "thermal_enthalpy": -1.9, "minus_T_times_entropy": 57.0}, "the_same_rise_by_the_structures'_B3LYP-D4_kJ_per_mol": 41.4, "the_same_rise_in_repeats_kJ_per_mol": {"ωB97M-V/def2-QZVPPD": 63.8, "ωB97M-V by Psi4": 60.9}}, "rates": [{"celsius": 25, "barrier_by_ωB97M-V_kJ_per_mol": 60.4, "log10_of_the_rate_per_second_with_1_mol_per_L_of_etchant": {"ωB97M-V": 2.2, "PBE0-D3(BJ)": 5.5, "r²SCAN-D4": 7.3, "LC-ωPBE-D3(BJ)": -0.3, "CCSD(T)": 2.2, "ωB97M-V in C-PCM": 1.1}, "log10_of_the_dilute_rate_constant_from_the_separate_reactants_by_ωB97M-V_L_per_mol_s": 2.2}, {"celsius": 80, "barrier_by_ωB97M-V_kJ_per_mol": 71.4, "log10_of_the_rate_per_second_with_1_mol_per_L_of_etchant": {"ωB97M-V": 2.3, "PBE0-D3(BJ)": 5.0, "r²SCAN-D4": 6.6, "LC-ωPBE-D3(BJ)": 0.2, "CCSD(T)": 2.3, "ωB97M-V in C-PCM": 1.4}}], "other_minima": [{"point": "intermediate 3", "what": "an adduct", "molecules": "Si₂H₆POF₃ + H₂O₂ + 2 H₂O", "free_energy_at_25_C_kJ_per_mol": {"ωB97M-V": 22.8, "PBE0-D3(BJ)": 18.8, "r²SCAN-D4": 13.3, "LC-ωPBE-D3(BJ)": 16.9, "CCSD(T)": 34.5, "ωB97M-V in C-PCM": 28.6}, "energy_without_thermal_terms_by_ωB97M-V_kJ_per_mol": -35.7, "centre": "Si2", "centre's_charge": 1.66, "centre's_neighbours": [{"atoms": "Si2–Si5", "group": "SiH₂(P), which leaves", "length_ang": 2.342, "bond_order": 0.89, "charge": 0.28}, {"atoms": "Si2–F1", "group": "F", "length_ang": 1.732, "bond_order": 0.46, "charge": -0.62, "hydrogen_bonds_accepted": 1, "angle_from_the_leaving_atom": 91}, {"atoms": "Si2–F3", "group": "F", "length_ang": 1.637, "bond_order": 0.61, "charge": -0.59, "hydrogen_bonds_accepted": 0, "angle_from_the_leaving_atom": 124}, {"atoms": "Si2–F4", "group": "F", "length_ang": 1.695, "bond_order": 0.51, "charge": -0.64, "hydrogen_bonds_accepted": 0, "angle_from_the_leaving_atom": 93}, {"atoms": "Si2–O11", "group": "OH₂", "length_ang": 1.729, "bond_order": 0.57, "charge": -0.73, "hydrogen_bonds_accepted": 0, "angle_from_the_leaving_atom": 122}], "imaginary_modes_counted_as_real_per_cm": ["31i"]}], "net_reaction": {"about": "That bond's reaction with the neutral reagent, between separate molecules in the continuum with no explicit water, each at 1 mol/L but for water, which is pure. The path's own products may differ from these, as by taking up water. Against eight measured equilibria, ωB97M-V's net reactions are 28 kJ/mol (109%) too favourable for the four in which HF replaces a borate's OH, and 6 (47%) off on average for the rest.", "smiles": "F[Si](F)(F)[SiH2]P + OO >> F[Si](F)(F)O[SiH2]P + O", "free_energy_at_25_C_kJ_per_mol": {"ωB97M-V": -536.4, "PBE0-D3(BJ)": -512.5, "r²SCAN-D4": -528.7, "LC-ωPBE-D3(BJ)": -526.0, "CCSD(T)": -549.3, "ωB97M-V in C-PCM": -538.8}, "energy_without_thermal_terms_by_ωB97M-V_kJ_per_mol": -554.1}, "other_saddles_or_held_points": {"about": "These are the structures' own B3LYP-D4 energies, with no thermal terms, above the reactants' complex. None is on the paths above.", "list": [{"between": ["intermediate 3", "an adduct"], "is_a_saddle": true, "energy_kJ_per_mol": -4.1, "changing_bonds_ang": ["O–H 1.24", "O–H 1.18"]}, {"between": ["the reactants' complex", "intermediate 3"], "is_a_saddle": true, "energy_kJ_per_mol": 10.8, "changing_bonds_ang": ["Si–O 2.25"]}]}, "starts_in_the_search": 8907, "series": ["SiF₃ bound to a substituted Si, in which what changes is the group that leaves", "SiF₃–SiH₂PH₂ with each etchant"], "structures_ang": {"the separate cluster": ["F 1.701 1.637 0.075", "Si 0.155 1.403 0.437", "F -0.658 2.142 -0.732", "F -0.099 2.301 1.743", "Si -0.391 -0.852 0.641", "P 0.024 -1.942 -1.301", "H 0.437 -1.407 1.738", "H -1.831 -0.932 0.984", "H 1.312 -1.366 -1.476", "H -0.649 -0.984 -2.107"], "the reactants' complex": ["F -0.776 3.590 -0.657", "Si -0.394 2.710 0.630", "F 1.137 2.264 0.443", "F -0.269 3.837 1.786", "Si -1.859 1.064 1.375", "P -0.705 -0.689 2.230", "O -0.567 0.888 -1.425", "O 0.604 0.877 -2.264", "O 2.375 -0.294 -0.620", "O -1.201 -1.690 -1.309", "O 1.167 -2.795 -0.386", "H -2.685 1.658 2.455", "H -2.731 0.635 0.260", "H 0.022 0.116 3.150", "H 0.304 -0.677 1.235", "H 1.089 -3.154 0.513", "H -0.840 -0.077 -1.407", "H 2.254 0.173 0.221", "H 1.301 0.482 -1.666", "H -0.384 -2.155 -1.015", "H -1.416 -2.072 -2.174", "H 1.578 -3.503 -0.907", "H 1.995 -1.190 -0.470"], "saddle 1": ["F -0.533 3.426 -0.584", "Si -0.251 2.234 0.466", "F 1.283 1.748 0.356", "F -0.057 3.187 1.797", "Si -1.882 0.809 1.343", "P -0.705 -0.806 2.428", "O -0.500 1.025 -1.373", "O 0.507 1.188 -2.385", "O 2.500 -0.388 -1.572", "O -0.991 -1.499 -1.537", "O 1.162 -2.258 -0.030", "H -2.757 1.604 2.239", "H -2.694 0.169 0.283", "H -1.806 -1.340 3.147", "H -0.247 0.040 3.472", "H 0.814 -1.981 0.842", "H -0.730 0.027 -1.413", "H 3.153 0.081 -1.030", "H 1.276 0.641 -2.039", "H -0.226 -1.913 -1.068", "H -0.904 -1.773 -2.464", "H 1.486 -3.164 0.091", "H 2.102 -1.058 -0.970"], "intermediate 1": ["F -1.441 0.558 1.579", "Si -2.170 -0.049 0.263", "F -3.224 -1.211 0.671", "F -3.323 1.154 0.195", "Si -1.374 0.392 -1.898", "P 0.086 2.115 -1.623", "O -0.805 -1.540 0.352", "O -0.582 -2.166 1.626", "O 1.284 -0.607 2.701", "O 2.384 0.677 0.486", "O 1.512 -1.637 -0.621", "H -0.624 -0.742 -2.488", "H -2.526 0.730 -2.770", "H 0.188 2.461 -2.996", "H -0.899 3.085 -1.302", "H 1.559 -1.608 -1.590", "H 0.133 -1.551 -0.117", "H 0.932 0.041 3.330", "H 0.079 -1.547 2.067", "H 3.301 0.995 0.483", "H 1.871 1.336 -0.023", "H 1.960 -0.813 -0.301", "H 1.676 -0.072 1.973"], "saddle 2": ["F -2.407 -1.552 0.485", "Si -2.277 0.062 0.262", "F -2.490 0.860 1.669", "F -3.904 0.204 -0.158", "Si -1.623 1.027 -1.781", "P -1.739 -0.504 -3.463", "O -0.444 -0.062 0.672", "O -0.114 -0.697 1.933", "O 2.019 0.868 2.566", "O 3.358 -0.235 0.402", "O 1.199 -1.005 -0.820", "H -2.564 2.126 -2.121", "H -0.245 1.579 -1.783", "H -1.035 -1.518 -2.758", "H -3.027 -0.986 -3.103", "H 2.086 -0.744 -0.400", "H 0.332 -0.556 -0.094", "H 1.848 1.823 2.521", "H 0.623 -0.109 2.247", "H 3.853 0.446 -0.080", "H 2.976 0.223 1.188", "H 1.154 -1.976 -0.822", "H 2.421 0.724 3.438"], "intermediate 2": ["F -0.073 2.923 -1.901", "Si -0.332 1.828 -0.707", "F -1.228 2.963 0.191", "F 0.908 1.936 0.388", "Si -2.161 0.342 -0.513", "P -2.089 -0.500 1.604", "O 1.859 0.831 -2.009", "O 0.485 0.534 -1.606", "O 0.779 -2.085 -1.064", "O 0.853 -1.920 1.437", "O 2.406 0.066 1.766", "H -3.438 1.064 -0.759", "H -2.121 -0.842 -1.408", "H -3.401 -1.031 1.675", "H -2.361 0.707 2.296", "H 1.755 0.976 -2.966", "H -0.046 -1.589 1.699", "H 1.510 -1.132 1.599", "H 0.616 -1.138 -1.320", "H 0.808 -2.047 0.390", "H 3.273 -0.082 1.354", "H 0.011 -2.583 -1.386", "H 1.986 0.778 1.242"], "saddle 3": ["F -1.399 -2.642 0.254", "Si 0.131 -2.130 -0.093", "F 0.674 -3.647 -0.400", "F 0.452 -1.753 1.487", "Si 2.193 -1.050 -0.873", "P 2.291 1.083 -0.079", "O -1.882 -0.676 -1.527", "O -0.315 -0.970 -1.218", "O -1.306 0.260 2.489", "O -0.462 2.987 -0.415", "O -2.159 1.169 0.230", "H 2.382 -0.969 -2.345", "H 3.348 -1.838 -0.340", "H 3.675 1.326 -0.288", "H 2.417 0.733 1.290", "H -1.759 -0.253 -2.396", "H -0.583 3.295 -1.328", "H -1.498 1.908 -0.038", "H -2.014 -0.129 3.027", "H 0.417 2.544 -0.408", "H -2.091 0.432 -0.484", "H -0.672 -0.465 2.334", "H -1.839 0.785 1.123"], "the products' complex": ["F 3.561 -0.294 -0.554", "Si 1.990 0.141 -0.402", "F 1.543 -1.433 -0.924", "F 2.481 1.715 0.044", "Si 0.545 0.696 2.277", "P -1.339 1.639 1.442", "O -0.612 -2.610 0.203", "O 1.269 -0.133 1.061", "O -1.208 -0.078 -2.669", "O 1.149 0.756 -1.715", "O -2.275 -0.848 -0.540", "H 0.123 -0.284 3.306", "H 1.464 1.685 2.888", "H -1.792 2.214 2.657", "H -0.744 2.813 0.912", "H 0.236 -2.229 -0.123", "H -0.295 0.195 -2.379", "H -1.082 -0.807 -3.297", "H -1.629 -1.581 -0.177", "H -1.860 -0.534 -1.462", "H 1.191 1.721 -1.790", "H -2.199 -0.075 0.074", "H -0.516 -2.668 1.167"], "intermediate 3": ["F -1.823 -0.629 -0.382", "Si -1.112 0.864 -0.897", "F -2.605 1.437 -1.248", "F -0.412 2.368 -1.246", "Si 0.255 -0.264 -2.427", "P 1.936 -1.150 -1.170", "O -0.856 -3.106 0.188", "O 0.203 -2.796 1.110", "O 0.808 2.999 1.642", "O -0.685 -0.640 2.551", "O -0.634 1.089 0.750", "H -0.438 -1.419 -3.055", "H 0.781 0.617 -3.502", "H 2.562 0.079 -0.839", "H 2.821 -1.499 -2.221", "H 0.915 -2.440 0.520", "H -1.260 -2.225 0.008", "H 0.530 3.874 1.323", "H -0.367 -1.472 2.120", "H -0.059 1.883 1.057", "H -1.583 -0.833 2.864", "H -0.706 0.353 1.501", "H 1.731 2.910 1.353"]}, "run_times": ["search by a learned potential (OrbMol-v2) plus a model of solvation, 3 runs (11 to 23 atoms): 103 to 924 s each on 16 vCPUs (AMD EPYC, Intel Xeon).", "convergence of saddles, with the descents to their ends, by B3LYP-D4 in C-PCM water, in PySCF, 6 runs (23 atoms): 192 to 900 s each on 8 vCPUs (AMD EPYC, Intel Xeon).", "relaxation of the lowest candidates by B3LYP-D4 in C-PCM water, in PySCF, 8 runs (23 atoms): 244 to 433 s each on 8 vCPUs (AMD EPYC, Intel Xeon).", "vibrations by B3LYP-D4 in C-PCM water, in PySCF, 9 runs (23 atoms): 420 to 811 s each on 16 vCPUs (AMD EPYC, Intel Xeon).", "def2-TZVPD single points in PySCF, in four functionals in SMD water, and in ωB97M-V also in C-PCM and a vacuum, 16 runs (3 to 23 atoms): 18 to 1,088 s each on 4 vCPUs (AMD EPYC, Intel Xeon).", "search by a learned potential (OrbMol-v2) plus a model of solvation, 3 runs (3 to 10 atoms): 10 to 60 s each on 4 vCPUs (AMD EPYC).", "relaxation of the lowest candidates by B3LYP-D4 in C-PCM water, in PySCF, 5 runs (3 to 13 atoms): 17 to 309 s each on 4 vCPUs (AMD EPYC, Intel Xeon).", "vibrations by B3LYP-D4 in C-PCM water, in PySCF, 5 runs (3 to 13 atoms): 7 to 348 s each on 4 vCPUs (AMD EPYC, Intel Xeon).", "ωB97M-V/def2-QZVPPD single point in SMD water, in PySCF, 8 runs (23 atoms): 173 to 267 s each on 16 vCPUs (AMD EPYC, Intel Xeon).", "ωB97M-V/def2-QZVPPD single point in SMD water, in PySCF, 2 runs (10 to 13 atoms): 65 to 73 s each on 4 vCPUs (AMD EPYC)."]}